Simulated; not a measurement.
{"formula": "MgCo5Zn7", "space_group": "Imm2", "property": "electric field gradients and quadrupole couplings", "method": {"name": "r²SCAN", "program": "dft", "known_error": "In our tests on 74 crystals, none a known magnet or with a U, 83 quadrupole couplings lay typically 10% from the measured ones, but small ones can be far off, and in four salts with nearly degenerate d orbitals Fe's Mössbauer splittings were mostly 1.6 to 3 times too large."}, "notes": ["The gradients are for atoms at rest. Vzz is the tensor's principal value of largest size. A coupling is the size of eQVzz/h, for the isotope's tabulated quadrupole moment Q (Stone, IAEA, INDC(NDS)-0833, 2021). A site's number counts its element's sites in the structure's order.", "The gradients are those of the magnetic state, whose order, uneven filling of the orbitals or slight distortion can give a site a gradient or an asymmetry that the structure's symmetry forbids. Where it makes a site's atoms differ, the largest is given. An NQR line leaves out the hyperfine field of that order, which would split it.", "The remaining notes are on the crystal's structure and ground state.", "r²SCAN puts the magnetic metals Cr, Fe and Co too low in energy beside many of their compounds, so one that has been made can seem unstable, most of all where that element is among its competing phases.", "r²SCAN can give a metal moments that are too large, or that the real one lacks, and can choose the wrong order."], "caution": "Some of these results are doubtful; see the notes after them.", "structure": {"cell": {"a": 4.872, "b": 8.415, "c": 8.499}, "sites": [["Mg", "2a", 0, 0, 0], ["Co", "2b", 0, 0.5, 0.2898], ["Co", "8e", 0.2452, 0.2441, 0.7808], ["Zn", "2a", 0, 0, 0.3395], ["Zn", "2a", 0, 0, 0.6813], ["Zn", "2b", 0, 0.5, 0.7561], ["Zn", "4d", 0, 0.2944, 0.527], ["Zn", "4d", 0, 0.3371, 0.0317]], "relaxed_in": "r²SCAN", "starting_structure": "a calculated one from the Alexandria database"}, "values": {"sites": {"Mg": {"Vzz_1e21_V_per_m2": 0.44, "asymmetry": 0.56, "isotope": "25Mg", "quadrupole_coupling_size_MHz": 2.1, "highest_NQR_line_MHz": 0.597}, "Co1": {"Vzz_1e21_V_per_m2": -3.15, "asymmetry": 0.66, "Vzz_axis": "along b", "isotope": "59Co", "quadrupole_coupling_size_MHz": 32.0, "highest_NQR_line_MHz": 6.55}, "Co2": {"Vzz_1e21_V_per_m2": 1.25, "asymmetry": 0.2, "Vzz_axis": "at 32° to its shortest bond (to Co)", "isotope": "59Co", "quadrupole_coupling_size_MHz": 12.7, "highest_NQR_line_MHz": 2.72}, "Zn1": {"Vzz_1e21_V_per_m2": 7.96, "asymmetry": 0.71, "isotope": "67Zn", "quadrupole_coupling_size_MHz": 23.5, "highest_NQR_line_MHz": 6.52}, "Zn2": {"Vzz_1e21_V_per_m2": 7.36, "asymmetry": 0.66, "isotope": "67Zn", "quadrupole_coupling_size_MHz": 21.7, "highest_NQR_line_MHz": 6.07}, "Zn3": {"Vzz_1e21_V_per_m2": -8.17, "asymmetry": 0.71, "isotope": "67Zn", "quadrupole_coupling_size_MHz": 24.1, "highest_NQR_line_MHz": 6.69}, "Zn4": {"Vzz_1e21_V_per_m2": -9.95, "asymmetry": 0.31, "isotope": "67Zn", "quadrupole_coupling_size_MHz": 29.4, "highest_NQR_line_MHz": 8.65}, "Zn5": {"Vzz_1e21_V_per_m2": -8.98, "asymmetry": 0.19, "isotope": "67Zn", "quadrupole_coupling_size_MHz": 26.5, "highest_NQR_line_MHz": 7.89}}}, "ground_state": {"method": "r²SCAN", "program": "dft", "energy_above_hull_meV_per_atom": 45, "magnetic_order": "ferromagnetic"}, "notes_on_the_results": {"notes": ["At Co2, a coarser mesh of k-points changes the gradient by 5%.", "By Löwdin's projections, Co1's d orbitals hold 7.86 electrons, and dxy + dx²−y² − (dxz + dyz)/2 − dz² is +0.16, with z along the axis of Vzz; Co2's d orbitals hold 7.99 electrons, and dxy + dx²−y² − (dxz + dyz)/2 − dz² is +0.11, with z along the axis of Vzz. These counts move charge from anions to cations, so they compare only between sites with like neighbours, and to about 0.03 electron. A positive imbalance makes Vzz more positive, but uneven p orbitals, which aren't counted, often outweigh it.", "At Mg, Zn1, Zn2, Zn3, Zn4 and Zn5, a coarser mesh of k-points may change the gradient by up to a quarter, or by 0.04 × 10²¹ V/m² where it is small."]}, "run_times": {"this_property": ["r²SCAN single point with electric field gradients, 2 runs (13 atoms, spin-polarised): 2.3 min (500 k-points) and 5.8 min (1,215 k-points) on 16 vCPUs (Intel Xeon).", "r²SCAN single point (13 atoms, 600 k-points, spin-polarised): 3.1 min on 16 vCPUs (Intel Xeon).", "Together these used 3.0 vCPU-hours."]}}